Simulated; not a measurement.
{"formula": "Cu2VO4(OH)", "space_group": "P2_12_12_1", "property": "refractive index and optical absorption", "method": {"name": "r²SCAN by independent particles, moved to HSE06's gap, without excitons, local fields, phonons or spin–orbit coupling", "program": "dft", "known_error": "We have no test on magnets, and in our tests on 54 other crystals with direct gaps over 1.2 eV, it missed the refractive index measured below the gap by 3% on average."}, "notes": ["The onsets share the error of HSE06's gap. In our tests on nine magnetic oxides of copper, HSE06's gap was always wider than the measured one, by 1.4 eV on average.", "The remaining notes are on the crystal's structure and ground state.", "r²SCAN can choose the wrong magnetic order, or give one to a crystal that really has none."], "caution": "Some of these results are doubtful; see the notes after them.", "values": {"refractive_index_at_long_wavelengths": 2.09, "electronic_permittivity": 4.37, "refractive_index_at_589_nm": 2.17, "refractive_index_at_589_nm_by_polarisation": {"along a": 2.09, "along b": 2.24, "along c": 2.16}, "birefringence_at_long_wavelengths": 0.132, "birefringence_at_589_nm": 0.146, "abbe_number": 19, "onset_of_direct_absorption_at_1_per_μm_eV": 3.36, "onset_above_band_gap_eV": 0.03, "onset_of_direct_absorption_at_10_per_μm_eV": 3.76, "direct_absorption_at_589_nm_per_μm": 0, "efficiency_of_an_ideal_solar_cell_0.5_μm_thick_by_direct_absorption_percent": 1.8}, "structure": {"cell": {"a": 6.086, "b": 8.491, "c": 14.958}, "sites": [["Cu", "4a", 0.0363, 0.1171, 0.1398], ["Cu", "4a", 0.0461, 0.3787, 0.8658], ["Cu", "4a", 0.1723, 0.1669, 0.5721], ["Cu", "4a", 0.2237, 0.8987, 0.2857], ["V", "4a", 0.1971, 0.5632, 0.5802], ["V", "4a", 0.2205, 0.2795, 0.3457], ["O", "4a", 0.0158, 0.8943, 0.1787], ["O", "4a", 0.0504, 0.1486, 0.8808], ["O", "4a", 0.0395, 0.6043, 0.8325], ["O", "4a", 0.0771, 0.3399, 0.1216], ["O", "4a", 0.2003, 0.5734, 0.4689], ["O", "4a", 0.2156, 0.2108, 0.4497], ["O", "4a", 0.2094, 0.9383, 0.5625], ["O", "4a", 0.2086, 0.3719, 0.616], ["O", "4a", 0.2185, 0.6721, 0.2861], ["O", "4a", 0.2388, 0.1219, 0.2753], ["H", "4a", 0.234, 0.6363, 0.223], ["H", "4a", 0.277, 0.1021, 0.0018]], "relaxed_in": "r²SCAN", "starting_structure": "a measured one from the Crystallography Open Database"}, "ground_state": {"method": "r²SCAN", "program": "dft", "energy_above_hull_meV_per_atom": 0, "magnetic_order": "antiferromagnetic"}, "notes_on_the_results": {"notes": ["Every transition is moved up by 2.39 eV, which makes the least direct gap 3.34 eV, as in HSE06. That is also its band gap, to within 0.02 eV.", "The transition across r²SCAN's least direct gap, at Γ, is forbidden or nearly so: its Kane energy 2|p|²/m is under 0.01 eV. No transition at that point up to 3.0 eV higher has a mean Kane energy of 1 eV.", "Some polarisation reaches 1 per μm at 3.34 eV, and at 3.61 eV all of them do, a spread of 0.27 eV. By axis, it is first reached at 3.55 eV along a, 3.42 eV along b and 3.34 eV along c. In between, the strongest absorption falls back to 1.1 per μm, at 3.55 eV.", "Up to 10 eV, the mean ε₂, smoothed by 0.1 eV, has peaks of 1.9 at 4.3 eV and 5.4 at 7.2 eV.", "The shift exceeds the gap that it corrects, so the strength of the absorption near the edge is uncertain. Where that absorption is strong, the index is uncertain too, even at long wavelengths. In a magnet one shift for all transitions is crude, and those within an ion's own shell, which colour many such crystals, are missing.", "The remaining notes are on the crystal's structure and ground state.", "Without a U, the gap in r²SCAN of a compound with moments on an open d shell can be several times too narrow."]}, "run_times": {"this_property": ["HSE06 single point with band energies (72 atoms, 6 k-points, bands at 6 k-points, spin-polarised): 2.4 min on 32 vCPUs (Intel Xeon).", "r²SCAN single point with independent-particle optics (72 atoms, 60 k-points, 30-point k-mesh for the optics, 549 bands, k·p interpolation between the k-points, spin-polarised): 9.8 min on 16 vCPUs (Intel Xeon).", "r²SCAN single point with independent-particle optics (72 atoms, 60 k-points, 1 k-point for the optics, 127 empty bands, spin-polarised): 14 min on 16 vCPUs (Intel Xeon).", "Together these used 7.5 vCPU-hours."]}}